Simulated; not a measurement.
{"formula": "EuBO3", "space_group": "P-1", "property": "dielectric response", "method": {"name": "PBEsol+U (U = 8.8 eV on Eu) perturbation theory, at 0 K, in its magnetic order", "program": "dft", "known_error": "In our tests of PBEsol on magnetic insulators, nearly all with a U, the electronic permittivity was typically 17% above the measured one (17 crystals, whose mean errors ran from 5 to 40%), and the static one typically 15% off, mostly too high, and at worst by about 43% (19, many measured at room temperature)."}, "notes": ["The indices and the reflectance, at normal incidence, hold well below the gap and above the vibrations, and the polarisability is by Clausius and Mossotti's relation. A single permittivity is a mean over directions, and the single index and the reflectance follow from the mean electronic permittivity. The principal indices are listed lowest first, and the birefringence is their spread.", "Tensors have x along a and y in the plane of a and b, and a Born tensor is that of the atom at its site's listed position, with a row for each direction of the field. An element's sites are numbered in the structure's order.", "The listed frequencies are harmonic, at Γ and transverse, with each degenerate set given once. Stability away from Γ wasn't calculated.", "The remaining notes are on the crystal's structure and ground state.", "A real form can lie above another if it is made at high pressure or temperature. DFT can also misrank two forms, as r²SCAN puts rutile above anatase, and hcp Co above bcc.", "r²SCAN puts Eu's filled 4f levels too high, which narrows the gap of a compound of divalent Eu or closes it, and its volume can be 5% too small. It also binds trivalent Eu too weakly, by about 0.6 eV for each Eu atom beyond its usual error, in our test against measurement.", "Beside the open 4f shell of trivalent Ce, Eu or Yb, the gap in r²SCAN usually opens at the 4f levels, and was 4 to 8 times too narrow in our tests on five oxides.", "r²SCAN can choose the wrong magnetic order, or give one to a crystal that really has none."], "caution": "The crystal's structure or ground state is in some doubt; see the notes after the results.", "structure": {"cell": {"a": 6.257, "b": 6.471, "c": 6.483, "alpha": 92.96, "beta": 106.98, "gamma": 107.3}, "sites": [["Eu", "2i", 0.0462, 0.3363, 0.2664], ["Eu", "2i", 0.4427, 0.2223, 0.8142], ["B", "2i", 0.0198, 0.7797, 0.2405], ["B", "2i", 0.4882, 0.266, 0.2769], ["O", "2i", 0.0365, 0.0338, 0.7752], ["O", "2i", 0.0892, 0.369, 0.6441], ["O", "2i", 0.1493, 0.7124, 0.1286], ["O", "2i", 0.3774, 0.3829, 0.1311], ["O", "2i", 0.3786, 0.8378, 0.7975], ["O", "2i", 0.4465, 0.2537, 0.469]], "relaxed_in": "r²SCAN", "starting_structure": "a measured one from the Crystallography Open Database"}, "values": {"static_permittivity": 12.7, "electronic_permittivity": 3.79, "ionic_permittivity": 8.95, "refractive_index": 1.95, "principal_refractive_indices": [1.86, 1.971, 2.004], "birefringence": 0.144, "reflectance_below_the_gap": 0.103, "electronic_polarisability_Å3_per_formula_unit": 6.65, "static_permittivity_tensor": [[13.2, 0.6, 2.1], [0.6, 12.0, -0.5], [2.1, -0.5, 13.0]], "electronic_permittivity_tensor": [[3.88, -0.12, -0.2], [-0.12, 3.77, -0.15], [-0.2, -0.15, 3.71]], "born_charges_e": [{"site": "Eu1", "mean": 4.0, "tensor": [[3.99, -0.09, -0.18], [-0.15, 4.19, -0.08], [-0.07, -0.04, 3.81]]}, {"site": "Eu2", "mean": 3.99, "tensor": [[4.06, 0.13, -0.13], [0.19, 3.86, -0.21], [-0.19, -0.28, 4.05]]}, {"site": "B1", "mean": 2.27, "tensor": [[2.53, -0.64, -0.88], [-0.58, 2.73, -0.42], [-0.93, -0.46, 1.54]]}, {"site": "B2", "mean": 2.22, "tensor": [[2.49, -0.77, -0.74], [-0.82, 1.52, -0.5], [-0.79, -0.53, 2.65]]}, {"site": "O1", "mean": -2.08, "tensor": [[-1.98, 0.4, -0.03], [0.38, -3.24, -0.08], [-0.03, -0.08, -1.02]]}, {"site": "O2", "mean": -2.09, "tensor": [[-1.98, 0.19, 0.43], [0.13, -2.16, 0.52], [0.49, 0.53, -2.13]]}, {"site": "O3", "mean": -2.1, "tensor": [[-2.72, 0.14, 0.46], [0.15, -1.62, 0.14], [0.36, 0.08, -1.97]]}, {"site": "O4", "mean": -2.08, "tensor": [[-2.1, 0.28, 0.23], [0.25, -2.01, 0.27], [0.22, 0.31, -2.14]]}, {"site": "O5", "mean": -2.06, "tensor": [[-2.44, 0.46, 0.2], [0.5, -2.07, -0.04], [0.3, -0.07, -1.68]]}, {"site": "O6", "mean": -2.05, "tensor": [[-1.84, -0.09, 0.62], [-0.06, -1.2, 0.41], [0.62, 0.53, -3.12]]}], "infrared_active_frequencies_cm-1": [93, 108, 119, 142, 160, 190, 202, 217, 266, 275, 283, 295, 313, 340, 358, 536, 553, 634, 646, 683, 700, 923, 931, 1161, 1166, 1309, 1322], "permittivity_that_each_adds": [1.03, 0.06, 0.7, 0.34, 0.28, 0.87, 1.15, 1.44, 0.49, 0.05, 0.66, 0.26, 0.76, 0.06, 0.03, 0.01, 0.01, 0.01, 0.03, 0.13, 0.03, 0.0, 0.0, 0.13, 0.16, 0.1, 0.17], "other_optical_frequencies_cm-1": [76, 85, 104, 115, 144, 145, 168, 198, 214, 227, 241, 267, 278, 291, 315, 329, 361, 390, 550, 559, 617, 642, 691, 694, 928, 936, 1176, 1183, 1313, 1328], "highest_polar_longitudinal_frequency_cm-1": 1441}, "ground_state": {"method": "r²SCAN", "program": "dft", "energy_above_hull_meV_per_atom": 35, "magnetic_order": "ferromagnetic"}, "notes_on_the_results": {"notes": ["In r²SCAN the gap is under 0.3 eV, so the crystal was relaxed again in PBEsol+U, with a U of 8.8 eV on Eu. These results are for that crystal, and the structure that is given is the one from which it began. The new cell is 2.4% smaller, and its gap on the k-mesh is 2.45 eV.", "Of the 8.95 that the ions add to the mean permittivity, 1.44 comes from the vibration at 217 cm⁻¹ (kinetic energy 76% O and 17% Eu), 1.15 from that at 202 cm⁻¹ (78% O and 17% Eu) and 1.03 from that at 93 cm⁻¹ (51% O and 42% Eu). The polar vibrations' mean frequency, weighted by what each adds and taken over inverse squares, is 170 cm⁻¹.", "The lowest optical vibration's kinetic energy is 80% Eu and 18% O, and the highest one's 74% B and 26% O.", "The structure's symmetry forbids piezoelectricity.", "The remaining notes are on the crystal's structure and ground state.", "The crystal lies 35 meV per atom above another structure of this formula, one built by analogy with a form of GdBO₃, in space group C2/c.", "Its Eu has a moment of about 6 μB, which marks it as trivalent, or nearly so. The real trivalent ion has no moment in its ground state, since its orbital moment, which is left out here, cancels its spin. r²SCAN also puts its one empty majority-spin 4f level at or just above the Fermi level, which closes any real gap or makes it far too narrow."]}, "run_times": {"this_property": ["PBEsol+U single point, 4 runs (20 atoms, spin-polarised): from 6 s (3×3×3 k-mesh, light settings) to 21 s (48 k-points) on 4 vCPUs (AMD EPYC), summing to 48 s.", "PBEsol+U single point (20 atoms, 180 k-points, spin-polarised): 34 s on 16 vCPUs (Intel Xeon).", "PBEsol+U search for the lowest filling of the orbitals, 2 runs (20 atoms, 18 k-points, spin-polarised, light settings): 19 to 92 s each on 4 vCPUs (AMD EPYC).", "PBEsol+U relaxation (20 atoms, 48 k-points, spin-polarised, 7 steps): 22 s on 16 vCPUs (Intel Xeon).", "PBEsol+U single point with band energies, 2 runs (20 atoms, 180 k-points, spin-polarised): 37 s (bands at 29 k-points) and 42 s (bands at 180 k-points) on 16 vCPUs (Intel Xeon).", "PBEsol+U DFPT Γ-point phonons, permittivity and Born charges with their ground state (20 atoms, 72 k-points, 288-point k-mesh for the field's response in a reduced basis, spin-polarised): 22 min on 32 vCPUs (Intel Xeon).", "Together these used 12 vCPU-hours."]}}